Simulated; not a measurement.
{"series": "Capture at the levels of Hf_Si in β-Si₃N₄", "what_changes": "the charge", "about": "These values are gathered from the members' own records, and the series may have further members that aren't given here. A pair of members is compared in the methods that have both. The methods disagree on it if two put it in opposite orders, each by more than any stated margin, and it's otherwise too close to tell if one is within that margin. Signs are counted likewise. A percentage is null where the mean size is within the margin. Agreement between methods doesn't show that they're right.", "quantities": [{"quantity": "the level above the valence band, in eV", "methods_and_checks": ["DFT, in supercells of 120 to 224 sites, with the screened hybrid HSE06, r²SCAN with 1/ε∞ of exact exchange (DD-r²SCAN), the middle-range hybrid HISS and plain r²SCAN. Each has its own band edges and its own curves, along the line between the two charges' minima. A small v is a vacancy. HSE06's levels passed their lab check, missing 55 measured ones, mostly in Si, Ge and GaN, by 0.13 eV on average (10% of the gap), while HISS's and r²SCAN's failed it. HSE06's differences within a host missed by 0.14 eV, nearly their own mean size, its only three in oxides were about 0.4 eV too shallow, and no gate oxide or silicon nitride was checked."], "members": [{"member": "(0/-1)", "HSE06": 4.72, "DD-r²SCAN": 5.29, "HISS": 5.32, "r²SCAN": 4.07}, {"member": "(-1/-2)", "HSE06": 5.04, "DD-r²SCAN": 5.72, "HISS": 5.7, "r²SCAN": 4.44}], "agreement": {"margin": 0.03, "all methods": {"on_each_member's_sign": {"disagree": 0}, "on_each_pair's_order": {"disagree": 0}}, "DD-r²SCAN against HSE06": {"on_each_member's_sign": {"disagree": 0}, "on_each_pair's_order": {"disagree": 0}, "mean_difference": 0.625, "mean_absolute_difference_as_percent_of_the_mean_size": 12.8, "mean_absolute_difference_in_changes_between_members_as_percent_of_their_mean_size": 34.4}, "HISS against HSE06": {"on_each_member's_sign": {"disagree": 0}, "on_each_pair's_order": {"disagree": 0}, "mean_difference": 0.63, "mean_absolute_difference_as_percent_of_the_mean_size": 12.9, "mean_absolute_difference_in_changes_between_members_as_percent_of_their_mean_size": 18.7}, "r²SCAN against HSE06": {"on_each_member's_sign": {"disagree": 0}, "on_each_pair's_order": {"disagree": 0}, "mean_difference": -0.625, "mean_absolute_difference_as_percent_of_the_mean_size": 12.8, "mean_absolute_difference_in_changes_between_members_as_percent_of_their_mean_size": 15.6}}}, {"quantity": "the mean of the two charges' relaxation energies, in eV", "methods_and_checks": ["DFT, in supercells of 120 to 224 sites, with the screened hybrid HSE06, r²SCAN with 1/ε∞ of exact exchange (DD-r²SCAN), the middle-range hybrid HISS and plain r²SCAN. Each has its own band edges and its own curves, along the line between the two charges' minima. A small v is a vacancy. These missed their lab check: 20 in HSE06, mostly in GaN, were too large by 0.17 eV on average (53% of their mean), as an offset and not a factor, though changes within a host were good to 28%."], "members": [{"member": "(0/-1)", "HSE06": 0.97, "DD-r²SCAN": 1.06, "HISS": 1.03, "r²SCAN": 0.99}, {"member": "(-1/-2)", "HSE06": 1.41, "DD-r²SCAN": 1.48, "HISS": 1.53, "r²SCAN": 1.34}], "agreement": {"margin": 0.03, "all methods": {"on_each_member's_sign": {"disagree": 0}, "on_each_pair's_order": {"disagree": 0}}, "DD-r²SCAN against HSE06": {"on_each_member's_sign": {"disagree": 0}, "on_each_pair's_order": {"disagree": 0}, "mean_difference": 0.08, "mean_absolute_difference_as_percent_of_the_mean_size": 6.7, "mean_absolute_difference_in_changes_between_members_as_percent_of_their_mean_size": 4.5}, "HISS against HSE06": {"on_each_member's_sign": {"disagree": 0}, "on_each_pair's_order": {"disagree": 0}, "mean_difference": 0.09, "mean_absolute_difference_as_percent_of_the_mean_size": 7.6, "mean_absolute_difference_in_changes_between_members_as_percent_of_their_mean_size": 13.6}, "r²SCAN against HSE06": {"on_each_member's_sign": {"disagree": 0}, "on_each_pair's_order": {"disagree": 0}, "mean_difference": -0.025, "mean_absolute_difference_as_percent_of_the_mean_size": 3.8, "mean_absolute_difference_in_changes_between_members_as_percent_of_their_mean_size": 20.5}}}, {"quantity": "the classical barrier to capturing an electron, in eV, where the level is in the gap and the curves give one under 2.5", "methods_and_checks": ["DFT, in supercells of 120 to 224 sites, with the screened hybrid HSE06, r²SCAN with 1/ε∞ of exact exchange (DD-r²SCAN), the middle-range hybrid HISS and plain r²SCAN. Each has its own band edges and its own curves, along the line between the two charges' minima. A small v is a vacancy. These missed their lab check: half of 16 in HSE06 were 0.12 to 2.3 eV where the measured activation energy is under 0.09, so a high one doesn't show that the real capture is slow."], "members": [{"member": "(0/-1)", "HSE06": 0.02, "HISS": 0.07, "r²SCAN": 0.0}, {"member": "(-1/-2)", "HSE06": 0.07, "DD-r²SCAN": 0.0, "HISS": 0.05}]}, {"quantity": "the classical barrier to capturing a hole, in eV, where the level is in the gap and the curves give one under 2.5", "methods_and_checks": ["DFT, in supercells of 120 to 224 sites, with the screened hybrid HSE06, r²SCAN with 1/ε∞ of exact exchange (DD-r²SCAN), the middle-range hybrid HISS and plain r²SCAN. Each has its own band edges and its own curves, along the line between the two charges' minima. A small v is a vacancy. These missed their lab check: half of 16 in HSE06 were 0.12 to 2.3 eV where the measured activation energy is under 0.09, so a high one doesn't show that the real capture is slow."], "members": [{"member": "(0/-1)", "note": "HSE06's is over 2.5."}, {"member": "(-1/-2)", "note": "HSE06's is over 2.5. r²SCAN's rests on an extended curve."}]}]}